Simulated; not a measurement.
{"title": "On β-ZrF₄(100), one Zr atom takes 3 C₂H₅ in exchange for the surface's halide", "sort": "ligand exchange", "process": "A model of a step in thermal atomic layer etching. Materials and reagents are varied systematically, so this pair needn't be a known or workable etch.", "surface": "β-ZrF₄(100). The reacting atom is one of the top Zr atoms, chosen for its low coordination. It starts with 6 F as neighbours, of which 1 F is terminal.", "notation": "Each energy is that of its equation's right side less the left, so it's negative where energy is released. What isn't in square brackets is a gas.", "series": [{"series": "On fluorides and fluorinated surfaces, a metal atom takes 3 C₂H₅ in exchange for the surface's halide", "what_changes": "the surface", "here": "β-ZrF₄(100)"}, {"series": "On surfaces of ZrF₄, a metal atom takes 3 C₂H₅ in exchange for the surface's halide", "what_changes": "the face or the site", "here": "β-ZrF₄(100)"}, {"series": "On β-ZrF₄(100), one Zr atom takes 3 of an anionic ligand in exchange for the surface's halide", "what_changes": "the ligand", "here": "C₂H₅"}, {"series": "On β-ZrF₄(100), one Zr atom takes one C₂H₅ after another", "what_changes": "their number", "here": 3}], "method": {"slab": "The slab was cut from the crystal, at r²SCAN+rVV10's lattice, as a stoichiometric and nonpolar one whose ending the learned potential PET-MAD chose. Both its sides were relaxed in r²SCAN+rVV10 before its lowest atoms were held. For this record DFT relaxed all but the 54 held atoms of the slab's 160 (Zr₃₂F₁₂₈), in a periodic cell of 12.59 by 12.59 Å at 75° (1.54 nm²) that is 32.5 Å high.", "dft": "Plane-wave PAW DFT in our DFT code, with a cutoff of 570 eV (around which the plane waves fade out), the Γ point alone, Gaussian smearing of 0.02 eV and a dipole correction. Each gas is one molecule in a box, at the same cutoff. Structures were converged on r²SCAN+rVV10's own forces, to 0.03 eV/Å unless a doubt says otherwise, by our optimiser, in which a learned potential only chooses the next point. Each energy is then a single point with a search for lower electronic states, magnetic ones included. The values in HSE06-D3(BJ), rev-vdW-DF2, RPBE and ωB97M-V are such single points on r²SCAN+rVV10's structures, and not those methods' own minima or saddles. RPBE has no dispersion term, so can put a state that dispersion binds, as it does a large adsorbed molecule, far too high.", "search": "Each changed surface was searched with the potential PET-MAD-S 1.6, learned from r²SCAN without spin, with D3(BJ) added, in 480 to 720 relaxations from random starts, short hot dynamics, ligands placed anew and hops of anions. Only forms in which every ligand is whole and bonded to the reacting atom, and no other metal atom has moved by over 1.6 Å, were counted. Those counts include a deeper search, from new starts and with more moves of anions, for the surface with 2 C₂H₅ on its Zr atom and 2 F fewer, the surface with 3 C₂H₅ on its Zr atom and 3 F fewer and the surface without its Zr atom and 4 F. For the surface with 3 C₂H₅ on its Zr atom and 3 F fewer, DFT also relaxed a form that was found from another start, or on the matching slab of Hf. The vacancy was also searched without the limit on moves, which gained 0.1 eV at most. Molecules' shapes and spins were searched with the learned potential OrbMol-v2. DFT relaxed the lowest one or few of each, and its own lowest is given. A lower form may exist.", "crystal": "The bulk crystal is ZrF₄ in the space group C2/c, relaxed in r²SCAN+rVV10, with a 3×3×4 mesh of k-points."}, "known_errors": ["This sort missed our check against the temperatures at which chlorosilanes and TiCl₄ begin to etch fluoride powders, which tests only an order. Over 17 cases, the energy of an atom's whole removal from one flat face in r²SCAN+rVV10 put 28 of 38 like pairs (74%) in the measured order, where the mark was 75% and chance gives 50%. Those cases rest on seven slabs, and no other ligand or sort of surface was tested.", "A search with twice the effort and another seed led DFT to a form of one of the changed surfaces over 0.1 eV lower in 11 of 46 repeated cases (by up to 1.33 eV). Those repeats were made without any deeper search. On halides, slabs with 1.5 to 2.1 times the atoms changed 12 cases' energies by 0.076 eV on average (2.1% of their mean size), and by at most 0.22. VASP, on the same structures and where it found the same total moments, changed 26 cases' energies by 0.035 eV on average (1.3% of their mean size), and by at most 0.18. A finer k-mesh changed 24 cases' energies by 0.007 eV on average (0.2% of their mean size), and by at most 0.08.", "With two or more ligands on the atom, one search alone can miss a far lower form. ", "Molecules and crystals passed our check of the changes between like cases, against measured or tabulated enthalpies, which include the vibrations that these energies lack. r²SCAN+rVV10's mean errors, with their shares of the enthalpies' mean size, were 0.17 eV (5%) for 19 sublimations of halides, 0.10 eV (9%) for 13 gaseous dimers and adducts, 0.31 eV (33%) for 9 gas reactions that each exchange two to four F for Cl (half of it from InF₃ alone) and 0.33 eV (35%) for 4 reactions that form gaseous acetylacetonates. In the first two groups its values mostly lie above the enthalpies. On r²SCAN+rVV10's structures the four shares were 4, 8, 50 and 52% in HSE06-D3(BJ); 11, 10, 39 and 46% in rev-vdW-DF2; 43, 42, 41 and 53% in RPBE; 4, 5, 35 and 24% in ωB97M-V.", "Energies are electronic ones, extrapolated to no smearing, with no zero-point, thermal or entropy terms and no spin–orbit coupling. They hold for this slab and coverage, and the slab's size wasn't varied for this case.", "These are differences between minima. No barrier was calculated, nor any decomposition of the ligands, and each gas is the one written molecule, though some would condense or form larger ones."], "values": [{"quantity": "energy to take up the last ligand from its acid", "definition": "[the surface with 2 C₂H₅ on its Zr atom and 2 F fewer] + C₂H₆ → [the surface with 3 C₂H₅ on its Zr atom and 3 F fewer] + HF", "eV": {"r²SCAN+rVV10": 3.25, "HSE06-D3(BJ)": 3.07, "rev-vdW-DF2": 3.12, "ωB97M-V": 3.2}}, {"quantity": "energy for the atom to leave with its ligands", "definition": "[the surface with 3 C₂H₅ on its Zr atom and 3 F fewer] → [the surface without its Zr atom and 4 F] + ZrF(C₂H₅)₃", "eV": {"r²SCAN+rVV10": 2.91, "HSE06-D3(BJ)": 2.62, "rev-vdW-DF2": 1.99, "ωB97M-V": 3.0}}, {"quantity": "energy for the atom to leave as its plain halide", "definition": "[the starting surface] → [the surface without its Zr atom and 4 F] + ZrF₄", "eV": {"r²SCAN+rVV10": 3.45, "HSE06-D3(BJ)": 3.1, "rev-vdW-DF2": 2.56, "RPBE": 0.65, "ωB97M-V": 3.49}, "agreement": "The 4 methods with dispersion agree on the sign, and span 0.93 eV, or 27% of r²SCAN+rVV10's value. RPBE, without dispersion, has the same sign as r²SCAN+rVV10."}, {"quantity": "energy of the whole removal from this site", "definition": "[the starting surface] + 3 C₂H₆ → [the surface without its Zr atom and 4 F] + ZrF(C₂H₅)₃ + 3 HF", "eV": {"r²SCAN+rVV10": 11.05, "HSE06-D3(BJ)": 10.38, "rev-vdW-DF2": 10.02, "RPBE": 8.33, "ωB97M-V": 11.01}, "agreement": "The 4 methods with dispersion agree on the sign, and span 1.03 eV, or 9% of r²SCAN+rVV10's value. RPBE, without dispersion, has the same sign as r²SCAN+rVV10."}, {"quantity": "energy of the whole removal from the bulk crystal", "definition": "[one Zr atom's share of the bulk crystal] + 3 C₂H₆ → ZrF(C₂H₅)₃ + 3 HF", "eV": {"r²SCAN+rVV10": 10.19, "HSE06-D3(BJ)": 9.57, "rev-vdW-DF2": 9.35, "RPBE": 8.05, "ωB97M-V": 10.14}, "agreement": "The 4 methods with dispersion agree on the sign, and span 0.84 eV, or 8% of r²SCAN+rVV10's value. RPBE, without dispersion, has the same sign as r²SCAN+rVV10."}, {"quantity": "energy to take up the last ligand from another reagent", "definition": "[the surface with 2 C₂H₅ on its Zr atom and 2 F fewer] + Zn(C₂H₅)₂ → [the surface with 3 C₂H₅ on its Zr atom and 3 F fewer] + ZnF(C₂H₅)", "eV": {"r²SCAN+rVV10": 1.93, "HSE06-D3(BJ)": 1.85, "rev-vdW-DF2": 1.86, "ωB97M-V": 1.94}}, {"quantity": "energy of the whole removal from this site by that reagent", "definition": "[the starting surface] + 3 Zn(C₂H₅)₂ → [the surface without its Zr atom and 4 F] + ZrF(C₂H₅)₃ + 3 ZnF(C₂H₅)", "eV": {"r²SCAN+rVV10": 7.09, "HSE06-D3(BJ)": 6.73, "rev-vdW-DF2": 6.22, "RPBE": 4.48, "ωB97M-V": 7.22}, "agreement": "The 4 methods with dispersion agree on the sign, and span 1.00 eV, or 14% of r²SCAN+rVV10's value. RPBE, without dispersion, has the same sign as r²SCAN+rVV10."}], "notes": ["In the search for the surface with 2 C₂H₅ on its Zr atom and 2 F fewer, the learned potential met a form 2.69 eV below its own lowest, in which a ligand broke up or bonded to another atom than a metal's, and which DFT didn't calculate. That potential is unreliable where electrons pass to such a metal: it put a hydride on ZrF₄ 2.2 eV lower with its H moved to an F, which in r²SCAN+rVV10 is 2.7 eV higher.", "With 2 C₂H₅, a form with a ligand on a neighbouring atom may lie lower.", "In the search for the surface with 3 C₂H₅ on its Zr atom and 3 F fewer, the learned potential met a form 2.61 eV below the given one, in which a ligand broke up or bonded to another atom than a metal's, and which DFT didn't calculate. That potential is unreliable where electrons pass to such a metal: it put a hydride on ZrF₄ 2.2 eV lower with its H moved to an F, which in r²SCAN+rVV10 is 2.7 eV higher.", "With 3 C₂H₅, a form with a ligand on a neighbouring atom may lie lower."], "states": {"about": "All of these are r²SCAN+rVV10's, unless a key names another method. An atom's number is its place in the cell, and a bonded neighbour is any atom within about 1.3 times the sum of the covalent radii. A slab's gap and edges are those of the whole thin slab at its k-points, surface states and underside included, so they aren't the material's own. Where a molecule has no bound empty level, its LUMO is a state of its box. The dipole is the whole cell's, and is positive where its positive end is on top. Numbers differ from state to state. Positions are those of the reacting atom, its ligands and their bonded neighbours, or of the atoms around a vacancy, with the vacuum along +z.", "each": [{"state": "the starting surface", "formula": "Zr₃₂F₁₂₈", "bonds_that_tie_it_to_the_surface_Å": {"Zr25": [2.02, 2.03, 2.04, 2.05]}, "bader_charges_e": {"Zr25": 2.88}, "gap_eV": {"r²SCAN+rVV10": 5.56, "HSE06-D3(BJ)": 7.06}, "band_edges_from_the_vacuum_eV": {"r²SCAN+rVV10": {"highest_filled": -10.82, "lowest_empty": -5.26}, "HSE06-D3(BJ)": {"highest_filled": -11.98, "lowest_empty": -4.92}}, "dipole_e_Å": 0.01, "positions_Å": "Zr25 15.18 11.83 17.91; F110 17.09 11.22 18.23; F116 15.98 12.85 16.23; F119 13.26 11.81 17.20; F124 15.23 10.32 16.52; F133 14.82 13.74 18.44; F143 14.66 11.03 19.52"}, {"state": "the surface with 2 C₂H₅ on its Zr atom and 2 F fewer", "formula": "Zr₃₂C₄H₁₀F₁₂₆", "other_starts_relaxed_by_dft_lie_higher_by_eV": [0.32, 0.36, 0.41, 0.56], "bonded_neighbours_Å": {"Zr25": "F118 2.10, F141 2.13, F115 2.23, F143 2.25, F123 2.28, C159 2.20, C166 2.27, C160 2.72, H163 2.36"}, "bonds_that_tie_it_to_the_surface_Å": {"Zr25": [2.1, 2.13, 2.23, 2.25, 2.28]}, "ligands'_bonds_to_metal_atoms_Å": ["C₂H₅: C159–Zr25 2.20, C160–Zr25 2.72", "C₂H₅: C166–Zr25 2.27"], "rise_from_its_starting_place_Å": 0.17, "bader_charges_e": {"Zr25": 2.5, "C159": -0.37, "C166": -0.35, "sum over the ligands": -0.84}, "gap_eV": {"r²SCAN+rVV10": 1.79, "HSE06-D3(BJ)": 2.76}, "dipole_e_Å": 0.4}, {"state": "the surface with 3 C₂H₅ on its Zr atom and 3 F fewer", "formula": "Zr₃₂C₆H₁₅F₁₂₅", "other_starts_relaxed_by_dft_lie_higher_by_eV": [0.45, 0.54, 0.56, 0.61], "bonded_neighbours_Å": {"Zr25": "F111 2.14, F132 2.20, F123 2.27, F116 2.30, H174 2.15, C158 2.22, C165 2.28, C172 2.50, C173 2.84"}, "bonds_that_tie_it_to_the_surface_Å": {"Zr25": [2.14, 2.2, 2.27, 2.3]}, "ligands'_bonds_to_metal_atoms_Å": ["C₂H₅: C158–Zr25 2.22", "C₂H₅: C165–Zr25 2.28", "C₂H₅: C172–Zr21 2.28, C172–Zr25 2.50, H174–Zr25 2.15"], "rise_from_its_starting_place_Å": 0.23, "bader_charges_e": {"Zr25": 2.46, "C158": -0.43, "C165": -0.38, "C172": -0.53, "sum over the ligands": -1.39}, "gap_eV": {"r²SCAN+rVV10": 1.83, "HSE06-D3(BJ)": 2.81}, "band_edges_from_the_vacuum_eV": {"r²SCAN+rVV10": {"highest_filled": -6.48, "lowest_empty": -4.65}, "HSE06-D3(BJ)": {"highest_filled": -7.12, "lowest_empty": -4.3}}, "dipole_e_Å": 0.52, "positions_Å": "Zr21 18.88 9.56 18.00; Zr25 15.08 11.94 18.14; F111 13.17 11.65 17.21; F116 15.88 13.05 16.29; F123 15.32 10.47 16.43; F132 13.95 13.82 18.10; C158 14.05 11.74 20.10; C159 13.28 12.90 20.72; H160 14.89 11.46 20.76; H161 13.40 10.86 20.04; H162 12.39 13.14 20.12; H163 13.88 13.81 20.79; H164 12.93 12.66 21.73; C165 16.66 13.40 18.93; C166 16.91 13.58 20.42; H167 16.48 14.38 18.48; H168 17.58 13.04 18.45; H169 17.15 12.64 20.93; H170 16.05 14.01 20.93; H171 17.76 14.25 20.61; C172 16.89 10.35 18.80; C173 15.79 9.32 18.98; H174 16.94 10.89 17.83; H175 17.10 11.01 19.64; H176 14.75 9.67 18.79; H177 15.90 8.45 18.34; H178 15.77 8.99 20.01"}, {"state": "C₂H₆", "formula": "C₂H₆", "bonded_neighbours_Å": {"H1": "C2 1.09"}, "bader_charges_e": {"H1": -0.02, "C2": 0.06}}, {"state": "HF", "formula": "HF", "bonded_neighbours_Å": {"H1": "F2 0.92"}, "bader_charges_e": {"H1": 0.72, "F2": -0.72}}, {"state": "the surface without its Zr atom and 4 F", "formula": "Zr₃₁F₁₂₄", "other_starts_relaxed_by_dft_lie_higher_by_eV": [0.0, 0.06, 0.11, 0.2], "bonded_neighbours_Å": {"F121": "Zr27 1.91", "F129": "Zr24 1.89", "F109": "Zr21 1.89", "Zr21": "F109 1.89, F137 1.89, F138 2.05, F110 2.08, F112 2.13, F124 2.15", "Zr23": "F144 1.86, F111 2.04, F113 2.07, F116 2.07, F132 2.08, F123 2.09", "Zr26": "F89 2.03, F69 2.04, F120 2.05, F91 2.05, F67 2.09, F131 2.10, F128 2.11", "F116": "Zr23 2.07, Zr7 2.21"}, "gap_eV": {"r²SCAN+rVV10": 5.34, "HSE06-D3(BJ)": 6.87}, "dipole_e_Å": -0.05, "positions_Å": "Zr21 18.72 9.60 18.00; Zr23 11.12 11.19 16.97; Zr24 13.94 15.61 17.89; Zr26 16.74 14.57 15.05; F109 17.22 10.01 19.06; F116 12.07 10.85 15.17; F121 15.20 10.43 16.27; F129 13.27 13.93 18.42"}, {"state": "ZrF(C₂H₅)₃", "formula": "ZrC₆H₁₅F", "other_starts_relaxed_by_dft_lie_higher_by_eV": [0.03], "bonded_neighbours_Å": {"Zr1": "F2 1.91, C17 2.21, C10 2.23, C3 2.23, C18 2.76"}, "bader_charges_e": {"Zr1": 2.28, "F2": -0.71, "C3": -0.44, "C10": -0.45, "C17": -0.43}, "homo_lumo_gap_eV": {"r²SCAN+rVV10": 4.23, "HSE06-D3(BJ)": 5.23}, "positions_Å": "Zr1 9.98 8.59 7.54; F2 9.37 7.47 6.11; C3 8.16 9.23 8.65; C4 7.46 10.30 7.81; H5 8.41 9.61 9.65; H6 7.50 8.37 8.80; H7 8.08 11.19 7.67; H8 6.53 10.65 8.27; H9 7.20 9.93 6.82; C10 11.35 7.38 8.81; C11 12.85 7.64 8.62; H12 11.06 7.58 9.86; H13 11.13 6.32 8.64; H14 13.11 8.69 8.83; H15 13.47 7.03 9.27; H16 13.16 7.44 7.59; C17 11.08 10.39 6.88; C18 11.16 10.97 8.30; H19 12.07 10.11 6.51; H20 10.64 11.09 6.17; H21 12.08 11.51 8.50; H22 11.12 10.20 9.09; H23 10.32 11.65 8.51"}, {"state": "ZrF₄", "formula": "ZrF₄", "bonded_neighbours_Å": {"Zr1": "F5 1.90, F3 1.90, F2 1.90, F4 1.90"}, "bader_charges_e": {"Zr1": 2.75, "F5": -0.69}}, {"state": "Zn(C₂H₅)₂", "formula": "ZnC₄H₁₀", "bonded_neighbours_Å": {"Zn1": "C2 1.93, C9 1.93"}, "bader_charges_e": {"Zn1": 0.78, "C9": -0.31}}, {"state": "ZnF(C₂H₅)", "formula": "ZnC₂H₅F", "bonded_neighbours_Å": {"Zn1": "F2 1.74, C3 1.90"}, "bader_charges_e": {"Zn1": 0.99, "F2": -0.72, "C3": -0.27}}]}, "run_times": ["r²SCAN+rVV10 relaxation in our DFT code, with the learned potential PET-MAD choosing the steps, 21 runs (155 to 178 atoms): 52 to 699 s each on 16 vCPUs (AMD EPYC, AMD EPYC 9755, Intel Xeon).", "r²SCAN+rVV10 single point in our DFT code, with a search for lower electronic states, 21 runs (155 to 178 atoms): 105 to 455 s each on 16 vCPUs (AMD EPYC, AMD EPYC 9755, Intel Xeon).", "search for low forms with the learned potential PET-MAD and D3(BJ), 7 runs (155 to 178 atoms): 2,360 to 11,834 s each on 16 vCPUs (AMD EPYC, Intel Xeon).", "search for low forms with the learned potential PET-MAD and D3(BJ), 3 runs (155 to 160 atoms): 2,904 to 3,748 s each on 32 vCPUs (AMD EPYC).", "rev-vdW-DF2 single point in our DFT code, with a search for lower electronic states, 5 runs (155 to 178 atoms): 51 to 267 s each on 16 vCPUs (AMD EPYC, AMD EPYC 9755).", "RPBE single point in our DFT code, with a search for lower electronic states, 5 runs (155 to 178 atoms): 42 to 121 s each on 16 vCPUs (AMD EPYC, Intel Xeon).", "HSE06-D3(BJ) single point in our DFT code, with a search for lower electronic states, 2 runs (155 to 160 atoms): 21 to 23 s each on one H200.", "ωB97M-V single point in our DFT code, with a search for lower electronic states (160 atoms): 59 s on one H200.", "HSE06-D3(BJ) single point in our DFT code, with a search for lower electronic states (172 atoms): 1,067 s on 16 vCPUs (Intel Xeon).", "ωB97M-V single point in our DFT code, with a search for lower electronic states (172 atoms): 9,359 s on 16 vCPUs (Intel Xeon).", "HSE06-D3(BJ) single point in our DFT code, with a search for lower electronic states, 2 runs (155 to 178 atoms): 22 to 25 s each on one H100.", "ωB97M-V single point in our DFT code, with a search for lower electronic states, 3 runs (155 to 178 atoms): 62 to 76 s each on one H100.", "search for a molecule's low forms with the learned potential OrbMol-v2, 6 runs (2 to 23 atoms): 11 to 172 s each on 8 vCPUs (AMD EPYC, Intel Xeon).", "r²SCAN+rVV10 relaxation of a molecule in our DFT code, with the learned potential OrbMol-v2 choosing the steps, 7 runs (2 to 23 atoms): 12 to 81 s each on 16 vCPUs (AMD EPYC, Intel Xeon).", "r²SCAN+rVV10 single point of a molecule in our DFT code, with a search for lower electronic states, 5 runs (2 to 15 atoms): 32 to 51 s each on 8 vCPUs (AMD EPYC).", "rev-vdW-DF2 single point of a molecule in our DFT code, with a search for lower electronic states, 5 runs (2 to 15 atoms): 18 to 36 s each on 8 vCPUs (AMD EPYC).", "RPBE single point of a molecule in our DFT code, with a search for lower electronic states, 5 runs (2 to 15 atoms): 9 to 18 s each on 8 vCPUs (AMD EPYC).", "HSE06-D3(BJ) single point of a molecule in our DFT code, with a search for lower electronic states, 2 runs (2 to 8 atoms): 19 to 24 s each on 8 vCPUs (AMD EPYC).", "ωB97M-V single point of a molecule in our DFT code, with a search for lower electronic states, 2 runs (2 to 8 atoms): 65 to 66 s each on 8 vCPUs (AMD EPYC).", "r²SCAN+rVV10 single point of a molecule in our DFT code, with a search for lower electronic states, 2 runs (23 atoms): 85 to 237 s each on 16 vCPUs (AMD EPYC, Intel Xeon).", "rev-vdW-DF2 single point of a molecule in our DFT code, with a search for lower electronic states (23 atoms): 109 s on 16 vCPUs (Intel Xeon).", "RPBE single point of a molecule in our DFT code, with a search for lower electronic states (23 atoms): 57 s on 16 vCPUs (Intel Xeon).", "HSE06-D3(BJ) single point of a molecule in our DFT code, with a search for lower electronic states (23 atoms): 63 s on 16 vCPUs (AMD EPYC).", "ωB97M-V single point of a molecule in our DFT code, with a search for lower electronic states (23 atoms): 175 s on 16 vCPUs (AMD EPYC).", "HSE06-D3(BJ) single point of a molecule in our DFT code, with a search for lower electronic states, 3 runs (5 to 15 atoms): 10 to 13 s each on one H200.", "ωB97M-V single point of a molecule in our DFT code, with a search for lower electronic states, 3 runs (5 to 15 atoms): 14 to 20 s each on one H200.", "r²SCAN+rVV10 single point of the bulk crystal in our DFT code, with a search for lower electronic states (30 atoms): 18 s on 16 vCPUs (AMD EPYC).", "rev-vdW-DF2 single point of the bulk crystal in our DFT code, with a search for lower electronic states (30 atoms): 11 s on 16 vCPUs (AMD EPYC).", "RPBE single point of the bulk crystal in our DFT code, with a search for lower electronic states (30 atoms): 10 s on 16 vCPUs (AMD EPYC).", "HSE06-D3(BJ) single point of the bulk crystal in our DFT code, with a search for lower electronic states (30 atoms): 23 s on one H200.", "ωB97M-V single point of the bulk crystal in our DFT code, with a search for lower electronic states (30 atoms): 36 s on one H200."]}